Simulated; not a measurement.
{"material": "amorphous La₆₉Zr₃₁ oxide", "nominal_atomic_percent": {"La": 25.99, "O": 62.34, "Zr": 11.68}, "how_its_cells_were_made": "The learned potential PET-MAD-S 1.6 cooled 6 melts of about 100 atoms (starting temperature 4000 to 4400 K) at 88 to 97 K/ps, with its pressure corrected to DFT's, to 45% of their starting temperature, and then to 300 K in a few ps. VASP, in r²SCAN+rVV10 without spin, then relaxed each glass's atoms and volume at 0 K. Springs kept the hot anions from pairing. So fast a quench leaves more disorder than a real glass has, and the composition may really crystallise or unmix.", "cell": "Number 1 of 6. One cell's values scatter about the glass's.", "atoms_in_the_cell": {"La": 26, "O": 63, "Zr": 12}, "structure": {"method": "A learned potential's quench, last relaxed in r²SCAN+rVV10 by our DFT code.", "cubic_cell_side_angstrom": 11.652, "positions_angstrom": {"La": [[7.9, 2.95, 7.1], [0.76, 6.62, 0.47], [7.33, 10.11, 1.36], [5.17, 7.87, 10.25], [5.93, 4.43, 4.28], [0.36, 1.38, 3.41], [10.71, 11.22, 0.23], [3.59, 1.48, 5.1], [4.81, 6.94, 2.29], [10.07, 11.4, 6.65], [6.31, 4.23, 0.34], [1.28, 9.13, 9.57], [10.43, 9.0, 3.24], [1.81, 2.27, 11.46], [9.38, 5.49, 9.34], [7.39, 1.09, 10.53], [9.47, 5.18, 4.04], [11.15, 7.52, 6.58], [0.61, 3.72, 6.65], [4.94, 1.33, 1.72], [10.16, 3.38, 0.86], [2.64, 9.84, 1.53], [8.28, 1.42, 3.63], [8.76, 9.15, 9.26], [4.2, 9.07, 7.18], [4.38, 3.06, 8.75]], "O": [[4.98, 11.23, 6.02], [11.43, 3.46, 10.54], [6.97, 6.1, 5.84], [10.26, 3.05, 3.11], [5.78, 11.4, 11.63], [7.41, 5.43, 2.48], [6.26, 6.82, 0.37], [3.1, 1.3, 9.6], [11.17, 9.66, 5.44], [9.01, 7.42, 10.82], [8.96, 0.94, 8.53], [3.56, 11.34, 3.5], [9.98, 3.56, 8.15], [2.83, 10.63, 8.58], [8.54, 10.65, 11.05], [8.03, 9.93, 7.09], [10.32, 6.13, 1.72], [2.78, 2.14, 7.13], [9.26, 7.72, 4.94], [2.76, 2.23, 2.17], [9.44, 10.95, 2.18], [1.32, 4.47, 1.32], [4.54, 4.42, 1.93], [0.5, 0.61, 9.9], [3.26, 7.9, 9.05], [2.84, 7.33, 1.27], [1.74, 3.23, 4.48], [4.56, 5.56, 9.26], [7.98, 3.5, 4.82], [1.46, 5.92, 6.73], [0.54, 9.12, 0.27], [3.99, 6.6, 6.77], [10.88, 9.56, 8.47], [9.06, 7.29, 7.75], [0.11, 1.42, 1.15], [2.18, 4.14, 8.83], [5.67, 10.44, 8.93], [1.76, 11.55, 6.01], [10.67, 5.2, 5.9], [1.83, 8.59, 6.69], [3.62, 9.5, 11.02], [5.2, 2.51, 10.96], [5.32, 2.31, 3.89], [8.44, 8.26, 2.12], [9.58, 1.59, 11.07], [7.26, 4.75, 8.66], [8.54, 4.79, 11.45], [10.28, 0.74, 4.67], [6.25, 1.51, 8.27], [5.08, 9.22, 2.24], [3.4, 8.78, 4.62], [0.9, 6.74, 9.66], [3.09, 0.22, 0.37], [3.47, 5.67, 3.99], [5.45, 3.92, 6.65], [11.65, 1.49, 7.5], [0.83, 10.42, 3.12], [0.84, 7.6, 4.31], [7.77, 0.81, 5.95], [6.28, 7.74, 8.06], [6.13, 8.84, 5.25], [7.3, 2.23, 1.29], [6.5, 11.38, 3.15]], "Zr": [[5.83, 5.76, 7.55], [2.52, 6.93, 5.24], [10.62, 1.98, 9.33], [2.63, 4.1, 2.75], [4.15, 11.28, 10.33], [6.58, 11.47, 7.23], [7.71, 7.96, 6.19], [5.15, 10.18, 4.04], [8.45, 6.63, 0.98], [1.5, 9.86, 4.99], [1.81, 0.68, 8.08], [2.54, 6.05, 8.5]]}}, "density": {"method": "The volume that VASP's r²SCAN+rVV10 gave after the learned potential's quench.", "known_error": "It was 4% from the measured density (root mean square) in 45 oxide glasses and dense films.", "g_per_cm3": 6.0}, "thermal_conductivity": {"method": "Calculated by the harmonic theory of Allen and Feldman, in r²SCAN+rVV10 without spin, by our plane-wave PAW DFT code. That relaxed the cell's atoms again at its volume, to 0.003 eV/Å, and found its force constants by perturbation theory, at 500 eV and Γ. They were interpolated to 4×4×4 wavevectors, with the long-ranged forces of the Born charges. A mode's diffusivity sums its couplings to the others by the heat flux, and we gave that sum's delta function a Gaussian's standard deviation of 0.88 meV, which is four spacings of the lower half of the modes. The modes have Bose–Einstein statistics, and the structure is frozen at every temperature. Anharmonicity, the long free paths of sound waves, any electrons' heat and a film's interfaces are left out.", "known_error": "It usually reads low, and it failed its check on films. For about 55 bulk oxide glasses at room temperature, it gave a median 0.8 of the measured value, and 0.65 to 1.1 for eight in ten. About a quarter of those were measured as diffusivities, which we multiplied by our own heat capacities. For 19 oxide and nitride films the median was 0.8 too, but that range was 0.5 to 1.6, and it predicted the changes between one laboratory's films no better than assuming none. In–Zn and In–Ga–Zn oxides read 0.45 to 0.75, and no oxide of Hf or Zr could be checked. Other temperatures are nearly unchecked, and the cold values can be much lower still, as Si₃N₄'s was at 100 K.", "cautions": ["Some of these results are doubtful; see the notes after them."], "at_300_k_w_per_m_k": 0.745, "along_x_y_and_z_at_300_k_w_per_m_k": [0.736, 0.752, 0.748], "by_temperature_w_per_m_k": {"100 K": 0.419, "150 K": 0.556, "200 K": 0.646, "250 K": 0.706, "300 K": 0.745, "400 K": 0.792, "500 K": 0.817, "600 K": 0.831}, "notes_on_the_results": {"cautions": ["In this cell, some interpolated modes away from Γ are imaginary, and are left out."]}}, "dielectric_response": {"method": "Perturbation theory in r²SCAN+rVV10 by our DFT code, on a shifted 2×2×2 mesh, with the ions' part from the harmonic modes at Γ. One soft mode can dominate that part in a cell.", "known_error": "These weren't themselves checked against measurements. In 356 oxide cells both constants were a median 2% above those of a method in VASP, whose static constant erred by about 25% against measured oxides. That one was 1.6 to 1.8 times too high for five of nine films with much La or Zr, and only 0.4 to 0.6 of the four highest measured constants, those of Nb₂O₅, SrTa₂O₆, LaLuO₃ and a bismuth borate.", "electronic_dielectric_constant": 4.34, "static_dielectric_constant": 34.3, "mean_born_charges_e": {"La": 4.13, "O": -2.63, "Zr": 4.85}}, "run_times": ["r²SCAN+rVV10 relaxation, perturbation theory with a field and Allen–Feldman sums in our DFT code (101 atoms): 796 s on 16 vCPUs (AMD EPYC)."]}